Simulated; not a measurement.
{"fragment": "CH3CHCHC", "formula": "C4H5", "face": "η₂-CuAl(001)", "about": "Part of a network of reactions for the thermal atomic layer deposition of CuAl on itself. The slab was cut from the crystal at rev-vdW-DF2's lattice (a = 12.064, b = 4.085, c = 6.914 Å), and is 11.3 Å thick, with its lowest 70% of atoms held and Al and Cu outermost. That cell is monoclinic, with β = 124.9°. In rev-vdW-DF2 it had the lowest surface energy of 43 endings of 6 low-index faces that aren't polar, each in its smallest cell, at chemical potentials midway between those of the film's equilibria with its two neighbouring solids. In rev-vdW-DF2's tests of this slab with Cl, CO and an adatom, a finer k-mesh than the energies' moved an energy of adsorption by up to 0.02 eV (1.6%), a wider cell (where the site was the same) by 0.01 eV (1.1%), and more held layers by 0.05 eV (3.6%), where the percentages are of those energies' mean size. The film is taken to be this form of the crystal, though it may grow in another, or be amorphous.", "method": "Plane-wave PAW DFT. rev-vdW-DF2 made the structures and vibrations, from starts that learned potentials proposed, and r²SCAN+rVV10, optB88-vdW and RPBE are single points on those structures. optB88-vdW is close kin to rev-vdW-DF2, so their agreement shows little, and RPBE has no dispersion, so it binds large fragments too weakly. A star marks what is adsorbed. Each fragment is alone in its cell on a clean face, where a film that grows is crowded and rough. Energies are electronic, with no zero-point energy unless they say so. The slab is Al60Cu55, with its lowest 80 atoms held, in a cell of 1.23 nm² by 30 Å, with a dipole correction. Its k-mesh is 2×2 shifted for structures and 3×3 shifted for energies, which are extrapolated from a Gaussian smearing of 0.2 eV. Each energy had a search for lower electronic states. rev-vdW-DF2's also tested for a magnet, and the other methods have spin only where it found one. Free molecules and solids were relaxed in rev-vdW-DF2 too, in cells and meshes of their own, and each method has one cutoff for them and the slab. Atoms count as bonded within 1.22 times the sum of their covalent radii plus 0.1 Å, and hollows of different stacking aren't told apart. Wavenumbers are with the slab held still, so by the reduced mass the stretch of a bond to one of its atoms is too low, by up to about half where that atom is much the lighter.", "search": "The learned potential PET-MAD relaxed 112 starts, which were made by docking it at random sites. It then tried 64 changes to the lowest. Another learned potential relaxed 144 more starts. DFT relaxed 5 of the proposed structures.", "known_errors": ["Against 9 binding energies of H, O and small molecules on Ru, Rh and Ir, derived from measurements, the mean absolute error was 0.33 eV (29% of the mean size) in rev-vdW-DF2, 0.49 (43%) in r²SCAN+rVV10, 0.33 (29%) in optB88-vdW and 0.29 (25%) in RPBE. In rev-vdW-DF2, all of them were too strong. RPBE's error is mostly that of NH₃ and two alkanes, which it binds too weakly or not at all. In rev-vdW-DF2, 7 differences between them of over 0.2 eV (0.61 on average) were 25% off, and 100% had the right sign. So rev-vdW-DF2 missed our pass mark (0.2 eV and 25%, with differences under 50% off and 85% right in sign). Trends between faces are barely tested. No measured case had a halogen, a precursor or a large ligand, or was on Mo or a compound.", "A random 75 early fragments were searched again, about three times as hard and from another seed. In rev-vdW-DF2 that found a state over 0.1 eV lower (3% of a mean formation energy) in 6 of them, by at most 0.8 eV. The larger ones among them had had about 50 to 65 starts on PET-MAD, where later ones have 112."], "first_starts_that_became_something_else_on_PET-MAD": {"CH3CHCCH*": 1, "cyclo[CCH(CH3)CH]*": 1}, "formation_energy_eV": {"reaction": "4 CH4(g) → CH3CHCHC* + 5.5 H2(g)", "rev-vdW-DF2": 4.37, "r²SCAN+rVV10": 4.83, "optB88-vdW": 4.25, "RPBE": 5.46, "range": "1.21 eV, 26% of their mean size (0.58 eV without RPBE)", "signs": "agree"}, "in_rev-vdW-DF2": {"bonded": "C to 2 Al and 2 Cu; C to 1 Al (×2)", "bonds_to_the_slab_Å": {"C1–Al(s)": [1.91, 2.18], "C1–Cu(s)": [2.07, 2.22], "C2–Al(s)": [2.33], "C4–Al(s)": [2.05]}, "own_bonds_Å": {"C1–C2": 1.4, "C2–H3": 1.1, "C2–C4": 1.46, "C4–H5": 1.1, "C4–C6": 1.51, "C6–H7": 1.1, "C6–H8": 1.1, "C6–H9": 1.1}, "bader_charge_e": -1.91, "bader_charges_e": {"C1": -1.35, "C2": -0.09, "H3": 0.03, "C4": -0.5, "H5": 0.02, "C6": 0.03, "H7": -0.02, "H8": -0.01, "H9": -0.01}, "work_function_eV": {"clean": 4.09, "with_it": 3.96}, "d_band_centre_of_the_bonded_atoms_when_clean_eV": -3.45, "largest_move_of_a_slab_atom_Å": 0.68, "poses_and_their_eV_above_it_on_the_structures_mesh": [["C to 2 Al and 2 Cu; C to 1 Al (×2)", 0.0], ["C to 2 Al and 2 Cu", 0.02], ["C to 2 Al and 2 Cu; C to 1 Al (×2)", 0.03]], "structure_Å": "C1 0.00 0.00 1.04; C2 -0.81 -0.35 2.12; H3 -1.30 0.43 2.73; C4 -1.19 -1.75 2.33; H5 -0.31 -2.38 2.54; C6 -2.39 -2.06 3.19; H7 -3.27 -1.49 2.86; H8 -2.65 -3.13 3.13; H9 -2.22 -1.82 4.25; Al(s) -1.07 -1.74 0.27; Cu(s) -1.75 0.82 -0.06; Cu(s) 1.40 -1.10 -0.02; Al(s) 0.81 1.49 0.15"}, "run_times": ["a search for a fragment's poses with the learned potential PET-MAD (124 atoms): 1,289 s on 16 vCPUs (Intel Xeon).", "relaxations with a learned potential, and not DFT (124 atoms): 11 s on one shared H100.", "rev-vdW-DF2 relaxation of a slab, 6 runs (115 to 124 atoms): 109 to 327 s each on 16 vCPUs (AMD EPYC, Intel Xeon).", "rev-vdW-DF2 single point on a slab, with a search for lower electronic states, 4 runs (115 to 124 atoms): 36 to 909 s each on 16 vCPUs (AMD EPYC, Intel Xeon).", "r²SCAN+rVV10 single point on a slab, with a search for lower electronic states, 2 runs (115 to 124 atoms): 204 to 228 s each on 16 vCPUs (AMD EPYC).", "optB88-vdW single point on a slab, with a search for lower electronic states, 2 runs (115 to 124 atoms): 111 to 135 s each on 16 vCPUs (AMD EPYC, Intel Xeon).", "RPBE single point on a slab, with a search for lower electronic states, 2 runs (115 to 124 atoms): 85 s each on 16 vCPUs (AMD EPYC, Intel Xeon).", "rev-vdW-DF2 force constants of an adsorbate by finite differences in the DFT code, 2 runs (124 atoms): 797 to 2,272 s each on 16 vCPUs (AMD EPYC, Intel Xeon)."]}